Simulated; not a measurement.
{"formula": "ZrNbMo14", "space_group": "Cmmm", "property": "Bader charges", "method": {"name": "r²SCAN, with Bader's analysis of the density", "program": "our DFT code", "known_error": "In our tests on over 100 crystals, our DFT code's and VASP's mean charges of an element differed by 0.01 e in the median, and by about 0.3 e at most, in perchlorates, where our DFT code's match a calculation with all the electrons."}, "notes": ["Sites are numbered by element in the order of the structure's list, and are given only where an element's atoms differ by 0.05 e or more.", "A Bader charge is not an oxidation state: in a salt it's usually smaller, and in an alloy it also counts how the atoms share the space.", "Our own script averages the atoms' charges, and gives any maximum of the density on a bond between two like atoms of a non-metal or metalloid to those atoms.", "Electrons between the atoms, as in an electride, count as an atom's unless the density has a maximum there."], "values": {"mean_charges_e": {"Zr": 1.18, "Nb": 0.61, "Mo": -0.13}, "charges_of_unlike_sites_e": {"Mo1": 0.04, "Mo2": 0.01, "Mo3": -0.38, "Mo4": -0.01, "Mo5": -0.08, "Mo6": -0.19}, "mean_basin_volumes_Å3": {"Zr": 13.0, "Nb": 14.8, "Mo": 16.4}}, "structure": {"cell": {"a": 6.349, "b": 8.993, "c": 9.015}, "sites": [["Zr", "2a", 0, 0, 0], ["Nb", "2b", 0.5, 0, 0], ["Mo", "2c", 0.5, 0, 0.5], ["Mo", "2d", 0, 0, 0.5], ["Mo", "4e", 0.25, 0.25, 0], ["Mo", "4f", 0.25, 0.25, 0.5], ["Mo", "8n", 0, 0.2504, 0.2534], ["Mo", "8o", 0.2519, 0, 0.2589]], "relaxed_in": "r²SCAN", "starting_structure": "a calculated one from the Alexandria database"}, "ground_state": {"method": "r²SCAN", "program": "our DFT code", "energy_above_hull_meV_per_atom": 26, "magnetic_order": "none"}, "run_times": {"this_property": ["Our DFT code, r²SCAN single point with Bader charges (16 atoms, 864 k-points): 35 s on 16 vCPUs (AMD EPYC)."]}}